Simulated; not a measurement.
{"formula": "LaSiP3", "space_group": "P2_1/c", "property": "point defect", "of": {"defect": "P vacancy", "site": ["P", "4e", 0.3213, 0.7099, 0.7429]}, "method": {"name": "r²SCAN supercell at one k-point, searched from several starting structures in PBEsol, corrected for its size, and set against HSE06's band edges", "program": "VASP 6.6.1, with our DFT code for the band edges and the permittivity, and pydefect 0.10.1 for the correction"}, "notes": ["Charges from +3 to −1 were calculated, in a supercell of 80 atoms whose images lie 11.4 Å apart. There, at one mean-value k-point, away from Γ, VASP relaxed nine defect structures with PBEsol, and then, with r²SCAN, the best at each charge that the defect held. A relaxation stops, often at its first step in the second functional, once it is predicted to gain under 4 meV more in the first or 8 meV in the second, and that gain is counted. One that runs out of steps may have up to 50 meV left. The size correction (after Kumagai and Oba) uses a static permittivity of 17.0 to 19.3 by axis. Of three sites it is on the one that is lowest at a charge of +1, by 0.14 and 0.31 eV in PBEsol. Its other charges were started only there, and on another site its levels may differ."], "caution": "Some of these results are doubtful; see the notes after them.", "structure": {"cell": {"a": 4.359, "b": 12.88, "c": 7.904, "beta": 93.62}, "sites": [["La", "4e", 0.1724, 0.1876, 0.0402], ["Si", "4e", 0.4724, 0.5542, 0.82], ["P", "4e", 0.1601, 0.058, 0.4555], ["P", "4e", 0.3213, 0.7099, 0.7429], ["P", "4e", 0.3321, 0.526, 0.3986]], "relaxed_in": "r²SCAN", "starting_structure": "a calculated one from the Open Quantum Materials Database"}, "values": {"host_band_gap_eV": 1.27, "stable_charges": [1, 0], "further_charges_may_be_stable": true, "transition_levels": [{"charges": "+1/0", "above_valence_band_eV": 1.25, "below_conduction_band_eV": 0.02, "kind": "shallow donor"}], "formation_energy_with_fermi_level_at_valence_band_top_eV": {"+2": 1.32, "+1": 0.99, "0": 2.24}, "formation_energy_with_fermi_level_in_mid_gap_eV": 1.62, "growth_for_these_energies": {"favours_the_defect": "most", "chemical_potentials_from_elements_at_0_K_eV": {"P": -0.34}, "in_equilibrium_with": ["solid LaP from the Materials Project", "solid SiP from the Materials Project"]}, "opposite_growth": {"chemical_potentials_from_elements_at_0_K_eV": {"P": -0.12}, "in_equilibrium_with": ["solid LaSi₂P₆ from the Materials Project", "solid LaP₂ from the Materials Project"], "adds_to_formation_energy_eV": 0.21}}, "ground_state": {"method": "r²SCAN", "program": "our DFT code", "energy_above_hull_meV_per_atom": 5, "magnetic_order": "none"}, "notes_on_the_results": {"notes": ["Aligned by the mean electrostatic potential, HSE06's valence-band top lies 0.26 eV below r²SCAN's, and its conduction-band bottom 0.04 eV above r²SCAN's, whose gap is 0.97 eV with the supercell's settings. Unless it is said below, a deep level stays put while those edges move, so its depth changes by that edge's shift.", "The level (+1/0) is shallow: no deeper state of its electron was found by a search that began in PBEsol, and a hydrogen-like model with a calculated band mass of 0.5 free-electron masses binds it by roughly 0.021 eV.", "At a charge of +1, its nearest Si (at first 2.19 Å away) moves about 0.3 Å inwards.", "Much of the conduction-band bottom lies on La, whose 4f levels r²SCAN misplaces, so the defect's levels are less sure than usual.", "A separate search, for the crystal's doping limits, found this defect lower, with a formation energy at the valence-band top of 2.28 eV at a charge of −1, 3.98 eV at −2 and 5.30 eV at −3, though perhaps on another site. So a stable charge or a level may be missing or wrong here.", "At a charge of +2, where it isn't stable, the last carriers may be the band's own, which only so small a cell holds near the defect.", "The remaining notes are on the crystal's structure and ground state.", "The crystal lies 5 meV per atom above another structure of this formula, one from the Materials Project in space group Pna2_1.", "At its size, the gap in r²SCAN is typically 20 to 40% too narrow, by our tests, and can be under half the real one."], "on_the_method": {"known_error": "This sort of defect wasn't checked systematically, but donors' levels deeper than 0.1 eV were 0.4 eV from measured ones on average, and anion vacancies' 0.6 eV; formation energies were 0.5 eV off for Schottky and Frenkel pairs, nearly all in halides, and a like calculation of neutral oxygen vacancies was 0.8 eV off."}}, "run_times": {"this_property": ["Our DFT code, r²SCAN single point (20 atoms, 24 k-points): 12 s on 4 vCPUs (AMD EPYC).", "Our DFT code, HSE06 single point with band energies (20 atoms, 54 k-points, bands at 5 k-points): 4.9 min on 32 vCPUs (AMD EPYC).", "Our DFT code, r²SCAN single point with band energies (20 atoms, 48 k-points, bands at 4 k-points): 16 s on 4 vCPUs (AMD EPYC).", "Our DFT code, r²SCAN DFPT Γ-point phonons, permittivity and Born charges with their ground state (20 atoms, 56 k-points, further k-points of its own for the field's response): 2.0 min on 16 vCPUs (AMD EPYC).", "pydefect, finite-size charge corrections, 12 runs: 2 to 4 s each on 4 vCPUs (AMD EPYC), summing to 32 s.", "Its runs, timed or not, include those on the perfect crystal, and any on an element, but not those behind its hull of competing phases."]}}